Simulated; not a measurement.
{"material": "PdCu on 4H-SiC(0001)", "family": "contacts to silicon carbide", "design": {"semiconductor": "4H-SiC", "face": "(0001)", "contact": "PdCu"}, "name": "PdCu on 4H-SiC(0001)", "semiconductor": "4H-SiC", "semiconductor_face": "(0001)", "contact": "PdCu", "contact_structure": "relaxed from COD 9008813", "contact_space_group": "Pm-3m", "spin": "none, so any magnetic order is left out", "terminating_element": null, "segregated_element": null, "method": "Periodic cells of alternating semiconductor and contact, each with two interfaces and its own orientation of the contact, which takes the strain. The learned potential PET-MAD chose each cell's endings and arrangement. Our DFT code then relaxed all but the semiconductor's middle in r²SCAN (PAW, 480 eV). A barrier joins r²SCAN's Fermi level to the bulk's HSE06 band edges through the electrostatic potential in that middle, with spin–orbit coupling in the valence edge. It is the named face's, and the interface energy is the mean of that face's and the opposite one's. The interface energy is against the bulk semiconductor and the strained contact, whose strain energy is the learned potential's, at the chemical potentials given, which are in the middle of any range that is left free, and against the pure element for any added atoms. That with no reservoir has each cell at the potentials that favour it least, of those that the two crystals allow. A relaxation has settled once its forces are under 0.12 eV/Å and the next step promises under 0.03 eV, or once they are under 0.35 eV/Å and two steps have gained under 0.03 eV.", "check_against_measurements": {"summary": "This method failed its comparison with measurements on such contacts. Against 8 published barriers of cleanly laid or reacted contacts on bare 6H-SiC, it was 0.39 eV off (root mean square), and 0.18 eV too high on average. Seven more, on oxygen-covered 3C-SiC, were 0.71 eV too low. Over all 15, the difference between two contacts was 0.51 eV off, which is worse than the 0.41 eV of predicting none, and had the right sign in only 12 of 23 pairs that differ by 0.2 eV or more. Most compounds, and interface energies, are unchecked. The calculated gaps are 0.11 to 0.14 eV under the measured ones in Hara's thesis (Kyoto University). So these values are this method's, and aren't known to be a real contact's.", "properties": {}}, "notes": ["with one cell, the barrier is that of the arrangement found, and another search could give a different one", "on this polar face the barrier is rough, as the potential's slope in the semiconductor's middle is followed in a straight line to the face", "every interface is clean and at 0 K; the search lets the outer 3 to 4 Å of each crystal mix, which for a reactive metal can take up most or all of the contact, as that may be only 11 Å thick", "the search is short and can miss the lowest arrangement, and the barriers have no image lowering or band bending", "the k-mesh is shifted to leave out the zone's centre, so states at a band's very edge aren't sampled; a negative barrier means that the Fermi level lies in the band, and its size is rough", "VASP supplied the band edges' small steps from the k-mesh to the true extrema, and the spin–orbit shift", "the search could add or remove outer atoms, so the element that meets the contact needn't be the one that usually ends this face"], "electron_barrier_eV": 1.6, "hole_barrier_eV": 1.53, "hse06_band_gap_eV": 3.14, "interface_energy_J_per_m2": 1.11, "interface_energy_with_no_reservoir_J_per_m2": 1.63, "values_are": "means over the cells", "cells_without_a_result": 0, "barrier_standard_error_eV": 0.27, "barrier_standard_error_is": "from the 0.27 eV by which such a contact's cells usually scatter", "chemical_potentials_against_the_elements_eV": {"Si": -0.36, "C": -0.36, "Pd": -0.13, "Cu": -0.13}, "cells": [{"contact_face": "(111)", "contact_strains_percent": [-3.5, -3.5], "area_angstrom2": 57.4, "formula": "C63Cu28Pd32Si72", "electron_barrier_eV": 1.6, "hole_barrier_eV": 1.53, "interface_energy_J_per_m2": 1.11, "rough_electron_barrier_at_the_opposite_face_eV": 1.24, "k_mesh": [4, 4, 1], "largest_force_eV_per_angstrom": 0.062, "relaxation_settled": true, "thickest_mixed_layer_angstrom": 0.1, "contact_atoms": 60, "contact_atoms_over_3.6_angstrom_from_the_semiconductors": 39, "structure_from_the_learned_potential": {"lattice_angstrom": [[-1.538, 7.991, 0.0], [-6.152, -5.327, 0.0], [1.119, 0.827, 39.24]], "species": ["Cu", "Cu", "Cu", "Cu", "Cu", "Cu", "Pd", "Pd", "Cu", "Cu", "Pd", "Pd", "Pd", "Pd", "Pd", "Pd", "Si", "Si", "Si", "Si", "Si", "Si", "Si", "C", "C", "C", "C", "C", "C", "C", "Si", "Si", "Si", "Si", "Si", "Si", "Si", "C", "C", "C", "C", "C", "C", "C", "Si", "Si", "Si", "Si", "Si", "Si", "Si", "C", "C", "C", "C", "C", "C", "C", "Si", "Si", "Si", "Si", "Si", "Si", "Si", "C", "C", "C", "C", "C", "C", "C", "Si", "Si", "Si", "Si", "Si", "Si", "Si", "C", "C", "C", "C", "C", "C", "C", "Si", "Si", "Si", "Si", "Si", "Si", "Si", "C", "C", "C", "C", "C", "C", "C", "Si", "Si", "Si", "Si", "Si", "Si", "Si", "C", "C", "C", "C", "C", "C", "C", "Si", "Si", "Si", "Si", "Si", "Si", "Si", "C", "C", "C", "C", "C", "C", "C", "Si", "Si", "Si", "Si", "Si", "Si", "Si", "C", "C", "C", "C", "C", "C", "C", "Si", "Si", "Si", "Si", "Si", "Si", "Si", "Pd", "Pd", "Si", "Si", "Pd", "Pd", "Cu", "Cu", "Cu", "Cu", "Pd", "Pd", "Pd", "Pd", "Cu", "Cu", "Cu", "Cu", "Pd", "Pd", "Pd", "Pd", "Cu", "Cu", "Cu", "Cu", "Pd", "Pd", "Pd", "Pd", "Cu", "Cu", "Cu", "Cu", "Pd", "Pd", "Pd", "Pd", "Cu", "Cu", "Cu", "Cu", "Pd", "Pd", "Pd", "Pd"], "cartesian_positions_angstrom": [[-2.027, 0.769, -16.793], [-5.106, -1.782, -16.242], [-5.864, 2.007, -16.381], [-2.783, 4.845, -16.216], [-4.112, 0.311, -15.801], [-5.138, 4.363, -15.912], [-1.302, 2.904, -15.782], [-2.143, 7.163, -15.497], [-3.776, 2.635, -14.901], [-6.599, 0.058, -15.003], [-3.068, -1.693, -14.187], [-6.379, 3.228, -13.854], [-1.604, 1.002, -13.768], [-5.822, -1.93, -13.618], [-2.393, 4.228, -13.581], [-4.664, 0.837, -13.423], [-4.451, 2.991, -12.361], [-6.582, 0.096, -12.334], [-4.251, -2.915, -12.28], [-1.724, 7.625, -12.283], [-2.922, -0.167, -12.259], [-1.399, 2.673, -12.229], [-3.271, 5.66, -12.116], [-6.207, -0.008, -10.439], [-4.578, 2.69, -10.435], [-4.588, -2.693, -10.406], [-0.015, -0.006, -10.405], [-1.523, 2.661, -10.383], [-3.072, -0.011, -10.384], [-3.099, 5.347, -10.279], [-4.639, -0.901, -9.827], [-6.144, 1.782, -9.821], [-3.077, 1.774, -9.786], [-6.131, -3.57, -9.783], [-1.555, 4.445, -9.74], [-4.613, 4.432, -9.71], [-1.536, -0.873, -9.694], [-4.623, -0.892, -7.918], [-6.146, 1.773, -7.914], [-3.074, 1.774, -7.895], [-6.148, -3.556, -7.891], [-1.54, 4.434, -7.865], [-4.62, 4.432, -7.843], [-1.539, -0.878, -7.835], [-4.615, 0.882, -7.264], [-6.148, -1.78, -7.248], [-6.155, 3.54, -7.239], [-1.53, 6.216, -7.239], [-3.086, -1.774, -7.235], [-1.536, 0.897, -7.232], [-3.078, 3.546, -7.23], [-1.538, 0.894, -5.346], [-3.075, 3.549, -5.345], [-6.148, -1.777, -5.355], [-1.534, 6.214, -5.35], [-3.081, -1.774, -5.347], [-4.614, 0.887, -5.364], [-6.155, 3.546, -5.349], [-6.151, -3.551, -4.72], [-1.536, 4.437, -4.723], [-4.615, -0.886, -4.723], [-6.15, 1.773, -4.722], [-1.538, -0.887, -4.724], [-3.078, 1.774, -4.721], [-4.616, 4.438, -4.723], [-6.152, -3.552, -2.836], [-1.538, 4.44, -2.836], [-4.614, -0.888, -2.836], [-6.152, 1.776, -2.836], [-1.538, -0.888, -2.836], [-3.076, 1.776, -2.836], [-4.614, 4.44, -2.836], [-4.614, -2.664, -2.205], [-6.152, 0.0, -2.205], [-3.076, 0.0, -2.205], [-4.614, 2.664, -2.205], [0.0, 0.0, -2.205], [-1.538, 2.664, -2.205], [-3.076, 5.327, -2.205], [-4.614, -2.664, -0.312], [-6.152, 0.0, -0.312], [-3.076, 0.0, -0.312], [-4.614, 2.664, -0.312], [0.0, 0.0, -0.312], [-1.538, 2.664, -0.312], [-3.076, 5.327, -0.312], [-6.152, -3.552, 0.312], [-1.538, 4.44, 0.312], [-4.614, -0.888, 0.312], [-6.152, 1.776, 0.312], [-1.538, -0.888, 0.312], [-3.076, 1.776, 0.312], [-4.614, 4.44, 0.312], [-6.152, -3.552, 2.199], [-1.538, 4.44, 2.199], [-4.614, -0.888, 2.199], [-6.152, 1.776, 2.199], [-1.538, -0.888, 2.199], [-3.076, 1.776, 2.199], [-4.614, 4.44, 2.199], [-1.538, 0.888, 2.83], [-3.076, 3.552, 2.83], [-6.152, -1.776, 2.83], [-1.538, 6.215, 2.83], [-3.076, -1.776, 2.83], [-4.614, 0.888, 2.83], [-6.152, 3.552, 2.83], [-1.542, 0.89, 4.724], [-3.073, 3.553, 4.725], [-6.15, -1.774, 4.726], [-1.534, 6.216, 4.728], [-3.073, -1.775, 4.727], [-4.615, 0.891, 4.728], [-6.153, 3.553, 4.728], [-6.156, -3.551, 5.346], [-1.534, 4.44, 5.352], [-4.612, -0.886, 5.346], [-6.151, 1.78, 5.357], [-1.533, -0.885, 5.343], [-3.08, 1.78, 5.352], [-4.612, 4.436, 5.348], [-6.161, -3.548, 7.238], [-1.529, -0.881, 7.228], [-4.61, 4.431, 7.237], [-1.531, 4.44, 7.247], [-4.612, -0.887, 7.236], [-3.084, 1.78, 7.244], [-6.152, 1.784, 7.259], [-4.612, -2.672, 7.847], [-6.153, -5.316, 7.881], [-3.076, 5.336, 7.851], [-1.55, 2.659, 7.873], [-3.066, 0.001, 7.851], [-6.144, 0.008, 7.876], [-4.615, 2.663, 7.905], [-4.605, -2.688, 9.724], [-3.073, 5.346, 9.73], [-6.165, -5.291, 9.802], [-1.58, 2.657, 9.787], [-6.134, 0.014, 9.789], [-3.065, -0.006, 9.735], [-4.625, 2.659, 9.842], [-4.589, -0.907, 10.338], [-1.534, 4.448, 10.358], [-6.154, -3.497, 10.422], [-1.542, -0.885, 10.419], [-4.591, 4.463, 10.427], [-6.185, 1.788, 10.483], [-3.1, 1.728, 10.47], [-0.427, 2.88, 12.565], [-7.014, 2.037, 12.706], [-4.301, -1.569, 12.566], [-1.848, 5.048, 12.619], [-3.393, 1.031, 12.74], [-4.288, 4.548, 12.773], [-1.863, -1.024, 12.776], [-5.741, 0.064, 13.638], [-4.936, -3.608, 14.089], [-2.53, 3.073, 14.072], [-4.96, 2.403, 14.501], [-1.156, 0.869, 14.403], [-3.875, -1.222, 14.807], [-1.867, 5.495, 14.871], [-0.29, 3.381, 15.304], [-4.171, 4.664, 15.475], [-0.954, 7.706, 15.803], [-3.254, 1.062, 15.766], [-1.798, -0.942, 16.494], [-4.801, -3.345, 16.667], [-2.454, 3.307, 16.655], [-5.648, 0.339, 16.358], [-1.002, 1.335, 17.119], [-4.019, -1.116, 17.607], [-1.687, 5.543, 17.626], [-4.861, 2.637, 17.172], [-4.084, 4.907, 18.178], [-0.918, 7.809, 18.403], [-3.219, 1.134, 18.362], [-0.216, 3.583, 18.194], [-1.755, -0.836, 19.112], [-4.744, -3.272, 19.394], [-2.453, 3.396, 19.309], [-5.584, 0.538, 19.012], [-4.81, 2.782, 20.025], [-1.639, 5.632, 20.233], [-3.999, -1.019, 20.22], [-0.967, 1.441, 19.884], [-4.027, 5.088, 20.762], [-0.919, 7.901, 21.128], [-3.171, 1.192, 21.028], [-0.175, 3.649, 20.84], [-5.553, 0.641, 21.746], [-2.497, 3.47, 21.865], [-4.634, -3.234, 22.034], [-1.722, -0.723, 21.921]]}, "structure_relaxed_in_r2scan": {"lattice_angstrom": [[-1.538, 7.991, 0.0], [-6.152, -5.327, 0.0], [1.119, 0.761, 39.235]], "species": ["Cu", "Cu", "Cu", "Cu", "Cu", "Cu", "Pd", "Pd", "Cu", "Cu", "Pd", "Pd", "Pd", "Pd", "Pd", "Pd", "Si", "Si", "Si", "Si", "Si", "Si", "Si", "C", "C", "C", "C", "C", "C", "C", "Si", "Si", "Si", "Si", "Si", "Si", "Si", "C", "C", "C", "C", "C", "C", "C", "Si", "Si", "Si", "Si", "Si", "Si", "Si", "C", "C", "C", "C", "C", "C", "C", "Si", "Si", "Si", "Si", "Si", "Si", "Si", "C", "C", "C", "C", "C", "C", "C", "Si", "Si", "Si", "Si", "Si", "Si", "Si", "C", "C", "C", "C", "C", "C", "C", "Si", "Si", "Si", "Si", "Si", "Si", "Si", "C", "C", "C", "C", "C", "C", "C", "Si", "Si", "Si", "Si", "Si", "Si", "Si", "C", "C", "C", "C", "C", "C", "C", "Si", "Si", "Si", "Si", "Si", "Si", "Si", "C", "C", "C", "C", "C", "C", "C", "Si", "Si", "Si", "Si", "Si", "Si", "Si", "C", "C", "C", "C", "C", "C", "C", "Si", "Si", "Si", "Si", "Si", "Si", "Si", "Pd", "Pd", "Si", "Si", "Pd", "Pd", "Cu", "Cu", "Cu", "Cu", "Pd", "Pd", "Pd", "Pd", "Cu", "Cu", "Cu", "Cu", "Pd", "Pd", "Pd", "Pd", "Cu", "Cu", "Cu", "Cu", "Pd", "Pd", "Pd", "Pd", "Cu", "Cu", "Cu", "Cu", "Pd", "Pd", "Pd", "Pd", "Cu", "Cu", "Cu", "Cu", "Pd", "Pd", "Pd", "Pd"], "cartesian_positions_angstrom": [[-2.06, 0.795, -16.767], [-5.122, -1.787, -16.261], [-5.88, 2.036, -16.349], [-2.812, 4.834, -16.227], [-4.172, 0.32, -15.83], [-5.158, 4.371, -15.888], [-1.309, 2.926, -15.785], [-2.167, 7.152, -15.527], [-3.775, 2.626, -14.931], [-6.617, 0.075, -14.992], [-3.076, -1.692, -14.149], [-6.332, 3.172, -13.829], [-1.55, 1.008, -13.774], [-5.814, -1.885, -13.614], [-2.399, 4.198, -13.58], [-4.626, 0.834, -13.409], [-4.441, 3.007, -12.341], [-6.597, 0.13, -12.345], [-4.29, -2.956, -12.283], [-1.719, 7.638, -12.265], [-2.846, -0.161, -12.26], [-1.382, 2.67, -12.228], [-3.271, 5.631, -12.112], [-6.207, -0.006, -10.448], [-4.577, 2.687, -10.427], [-4.586, -2.699, -10.403], [-0.017, -0.009, -10.387], [-1.519, 2.661, -10.383], [-3.066, -0.02, -10.388], [-3.098, 5.345, -10.273], [-4.64, -0.904, -9.839], [-6.142, 1.778, -9.819], [-3.075, 1.769, -9.792], [-6.131, -3.569, -9.778], [-1.551, 4.445, -9.745], [-4.613, 4.431, -9.707], [-1.537, -0.88, -9.686], [-4.622, -0.891, -7.918], [-6.146, 1.774, -7.906], [-3.072, 1.774, -7.892], [-6.148, -3.556, -7.882], [-1.539, 4.434, -7.864], [-4.619, 4.431, -7.838], [-1.539, -0.879, -7.828], [-4.614, 0.883, -7.268], [-6.148, -1.779, -7.252], [-6.156, 3.542, -7.239], [-1.531, 6.214, -7.241], [-3.087, -1.774, -7.24], [-1.537, 0.897, -7.234], [-3.076, 3.546, -7.235], [-1.538, 0.894, -5.344], [-3.075, 3.549, -5.344], [-6.147, -1.777, -5.354], [-1.534, 6.214, -5.348], [-3.081, -1.774, -5.348], [-4.613, 0.886, -5.363], [-6.156, 3.546, -5.346], [-6.151, -3.551, -4.722], [-1.535, 4.437, -4.725], [-4.615, -0.886, -4.724], [-6.15, 1.772, -4.724], [-1.538, -0.887, -4.726], [-3.078, 1.775, -4.723], [-4.616, 4.438, -4.725], [-6.152, -3.552, -2.836], [-1.538, 4.44, -2.836], [-4.614, -0.888, -2.836], [-6.152, 1.776, -2.836], [-1.538, -0.888, -2.836], [-3.076, 1.776, -2.836], [-4.614, 4.44, -2.836], [-4.614, -2.664, -2.205], [-6.152, 0.0, -2.205], [-3.076, 0.0, -2.205], [-4.614, 2.664, -2.205], [0.0, 0.0, -2.205], [-1.538, 2.664, -2.205], [-3.076, 5.327, -2.205], [-4.614, -2.664, -0.312], [-6.152, 0.0, -0.312], [-3.076, 0.0, -0.312], [-4.614, 2.664, -0.312], [0.0, 0.0, -0.312], [-1.538, 2.664, -0.312], [-3.076, 5.327, -0.312], [-6.152, -3.552, 0.312], [-1.538, 4.44, 0.312], [-4.614, -0.888, 0.312], [-6.152, 1.776, 0.312], [-1.538, -0.888, 0.312], [-3.076, 1.776, 0.312], [-4.614, 4.44, 0.312], [-6.152, -3.552, 2.199], [-1.538, 4.44, 2.199], [-4.614, -0.888, 2.199], [-6.152, 1.776, 2.199], [-1.538, -0.888, 2.199], [-3.076, 1.776, 2.199], [-4.614, 4.44, 2.199], [-1.538, 0.888, 2.83], [-3.076, 3.552, 2.83], [-6.152, -1.776, 2.83], [-1.538, 6.215, 2.83], [-3.076, -1.776, 2.83], [-4.614, 0.888, 2.83], [-6.152, 3.552, 2.83], [-1.54, 0.892, 4.721], [-3.071, 3.554, 4.721], [-6.149, -1.774, 4.72], [-1.534, 6.218, 4.724], [-3.073, -1.774, 4.723], [-4.616, 0.892, 4.724], [-6.151, 3.554, 4.725], [-6.154, -3.548, 5.349], [-1.532, 4.441, 5.351], [-4.612, -0.885, 5.348], [-6.15, 1.781, 5.361], [-1.533, -0.883, 5.347], [-3.079, 1.78, 5.352], [-4.608, 4.438, 5.349], [-6.156, -3.542, 7.234], [-1.527, -0.875, 7.228], [-4.603, 4.438, 7.233], [-1.529, 4.444, 7.24], [-4.609, -0.884, 7.232], [-3.082, 1.781, 7.241], [-6.15, 1.786, 7.258], [-4.605, -2.669, 7.85], [-6.151, -5.308, 7.884], [-3.069, 5.343, 7.855], [-1.549, 2.666, 7.874], [-3.066, 0.003, 7.859], [-6.14, 0.009, 7.881], [-4.612, 2.668, 7.905], [-4.595, -2.679, 9.722], [-3.061, 5.356, 9.73], [-6.156, -5.285, 9.799], [-1.572, 2.667, 9.783], [-6.13, 0.01, 9.783], [-3.06, -0.006, 9.745], [-4.617, 2.666, 9.83], [-4.589, -0.908, 10.346], [-1.531, 4.456, 10.358], [-6.146, -3.49, 10.413], [-1.526, -0.875, 10.433], [-4.583, 4.465, 10.426], [-6.171, 1.784, 10.482], [-3.093, 1.741, 10.477], [-0.424, 2.868, 12.559], [-7.017, 2.056, 12.688], [-4.3, -1.58, 12.586], [-1.867, 5.053, 12.623], [-3.388, 1.046, 12.731], [-4.313, 4.516, 12.769], [-1.865, -1.032, 12.784], [-5.742, 0.083, 13.624], [-4.946, -3.602, 14.094], [-2.535, 3.094, 14.056], [-4.962, 2.412, 14.501], [-1.169, 0.885, 14.382], [-3.892, -1.195, 14.81], [-1.843, 5.498, 14.866], [-0.278, 3.417, 15.291], [-4.161, 4.7, 15.47], [-0.964, 7.719, 15.783], [-3.254, 1.072, 15.766], [-1.788, -0.928, 16.498], [-4.806, -3.345, 16.644], [-2.451, 3.31, 16.626], [-5.646, 0.369, 16.372], [-1.004, 1.345, 17.126], [-4.023, -1.125, 17.575], [-1.694, 5.526, 17.612], [-4.852, 2.658, 17.188], [-4.087, 4.918, 18.195], [-0.927, 7.784, 18.374], [-3.229, 1.111, 18.344], [-0.212, 3.588, 18.203], [-1.756, -0.838, 19.14], [-4.757, -3.309, 19.369], [-2.469, 3.365, 19.275], [-5.588, 0.537, 19.031], [-4.815, 2.772, 20.062], [-1.655, 5.588, 20.216], [-4.015, -1.06, 20.196], [-0.974, 1.431, 19.901], [-4.038, 5.071, 20.782], [-0.95, 7.853, 21.095], [-3.185, 1.131, 20.997], [-0.184, 3.625, 20.845], [-5.563, 0.615, 21.761], [-2.526, 3.411, 21.833], [-4.659, -3.3, 22.02], [-1.733, -0.759, 21.957]]}}], "notes_on_the_results": {"notes": ["the search could add or remove atoms at the chemical potentials given, as if from a reservoir, and the interface energy includes what that gained; had the two crystals been their only source, with pure elements left over, the same cells would give 1.63 J/m², or less if those elements reacted in turn"]}, "run_times": ["structure search with the learned potential PET-MAD (195 atoms): 895 s on 16 vCPUs (AMD EPYC).", "r²SCAN relaxation in our DFT code (195 atoms): 250 s on 16 vCPUs (Intel Xeon).", "r²SCAN single point in our DFT code (195 atoms): 1,336 s on 16 vCPUs (AMD EPYC)."]}